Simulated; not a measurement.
{"formula": "PdSn2", "space_group": "I4_1/acd", "property": "relaxed structure and ground state", "method": {"name": "revPBE", "program": "dft", "in_general": "The crystal is relaxed with density functional theory in a plane-wave PAW code, using revPBE, a GGA functional, with spin. DFT starts from a learned potential's guess (PET-MAD or PET-OMat) where that lies near the starting structure, and from the starting structure too where the guess goes far. A few collinear magnetic orders are tried wherever a moment survives, and the relaxation keeps the starting symmetry unless such an order lowers it. All this is at 0 K, for perfectly ordered crystals, without zero-point energy, spin–orbit coupling, a Hubbard U or long-range dispersion forces."}, "structure": {"origin_choice": 2, "cell": {"a": 6.635, "c": 25.003}, "sites": [["Pd", "16d", 0, 0.25, 0.3166], ["Sn", "16e", 0.2473, 0, 0.25], ["Sn", "16f", 0.159, 0.409, 0.125]], "relaxed_in": "revPBE", "starting_structure": "a measured one from the Crystallography Open Database", "before_relaxation": {"space_group": "I4_1/acd", "origin_choice": 2, "cell": {"a": 6.491, "c": 24.353}, "sites": [["Pd", "16d", 0, 0.25, 0.3167], ["Sn", "16e", 0.2474, 0, 0.25], ["Sn", "16f", 0.1578, 0.4078, 0.125]]}}, "values": {"volume_Å3_per_atom": 22.93, "density_g_per_cm3": 8.3, "formation_energy_eV_per_atom": -0.355, "band_gap_eV": 0.0, "magnetic_order": "none"}, "measured": ["Measured at an unlisted temperature: a = 6.491 Å and c = 24.353 Å (Solid State Sciences 6, 147, 2004; COD 1536200). The relaxed volume is 7.3% larger. In the measured cell, the relaxed fractional coordinates put every atom within 0.02 Å of its measured place."], "notes_on_the_results": {"notes": ["Relaxed PdSn₂: space group I4_1/acd, 24 atoms in the primitive cell, 22.93 Å³ per atom, 8.30 g/cm³", "Neighbours: Pd has 8 Sn (2 at 2.87 and 6 at 2.89 Å) and 1 Pd at 2.92 Å. Sn1 has 4 Pd (2 at 2.87 and 2 at 2.89 Å) and 6 Sn (2 at 3.24 and 4 at 3.32 Å). Sn2 has 4 Pd at 2.89 Å and 3 Sn (1 at 2.98 and 2 at 3.24 Å).", "Formation energy: −0.355 eV per atom, from fcc Pd (space group Fm-3m, ferromagnetic in revPBE, unlike the real metal) and grey Sn (space group Fd-3m).", "Magnetism: no moments. No lower state came from starting with parallel spins.", "Band gap (revPBE): none, so it is a metal. The density of states at the Fermi level, averaged over about 0.1 eV, is 0.38 per eV per atom."]}, "run_times": {"this_calculation": ["The learned potential PET-MAD, first guess at the structure, which DFT may not use (24 atoms): 11 s on 4 vCPUs (AMD EPYC).", "revPBE single point, 4 runs (24 atoms): from 19 s (64 k-points, light settings) to 37 s (25 k-points, spin-polarised) on 4 vCPUs (AMD EPYC), summing to 1.9 min.", "revPBE single point (24 atoms, 243 k-points): 15 s on 16 vCPUs (AMD EPYC).", "revPBE relaxation (24 atoms, 72 k-points, 6 steps): 23 s on 16 vCPUs (AMD EPYC).", "revPBE single point with band energies (24 atoms, 100 k-points, bands at 58 k-points): 15 s on 16 vCPUs (AMD EPYC).", "Together these used 23 vCPU-minutes."]}}